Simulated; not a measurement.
{"formula": "La12AlGe5", "space_group": "Immm", "property": "plasma frequency and Fermi velocity", "method": {"name": "r²SCAN", "program": "The DFT code and BoltzTraP2 26.3.1", "known_error": "In our tests on 28 metals, its plasma frequencies missed the measured ones by 13% in the median and were mostly too high, most of all in the magnets Fe and FeSn, at 1.7 and 2.6 times the measured."}, "notes": ["BoltzTraP2 interpolated the bands from 439 irreducible k-points. The sums over the Fermi surface are at 300 K, without spin–orbit coupling. The plasma frequency is Drude's, unscreened. All electrons are taken to have one mean free path λ, which isn't calculated. Correlations that make electrons heavier are left out.", "These are the figures of the magnetic order that is given, and can change much with that order."], "caution": "The crystal's structure or ground state is in some doubt; see the notes after the results.", "structure": {"cell": {"a": 9.982, "b": 10.443, "c": 10.658}, "sites": [["La", "8l", 0, 0.1967, 0.2507], ["La", "8m", 0.2871, 0, 0.1738], ["La", "8n", 0.2345, 0.3236, 0], ["Al", "2a", 0, 0, 0], ["Ge", "2c", 0.5, 0.5, 0], ["Ge", "4h", 0, 0.37, 0.5], ["Ge", "4j", 0.5, 0, 0.383]], "relaxed_in": "r²SCAN", "starting_structure": "a calculated one from the Alexandria database"}, "values": {"plasma_frequency_eV": 1.5, "rms_fermi_velocity_1e5_m_per_s": 1.95, "resistivity_times_mean_free_path_1e-16_ohm_m2": 46.4, "lowest_plasma_frequency_eV": 1.26, "highest_plasma_frequency_eV": 1.64, "resistivity_times_mean_free_path_along_best_axis_1e-16_ohm_m2": 39.7, "resistivity_times_mean_free_path_along_worst_axis_1e-16_ohm_m2": 62.4, "spin_polarisation_of_current_percent": -16}, "ground_state": {"method": "r²SCAN", "program": "dft", "energy_above_hull_meV_per_atom": 84, "magnetic_order": "ferromagnetic", "kind_of_order_is_decided_in_this_method": false}, "notes_on_the_results": {"notes": ["The plasma frequency is 1.64 eV along c, 1.56 along b and 1.26 along a, with a root mean square of 1.50.", "The resistivity times λ is 39.7 × 10⁻¹⁶ Ω m² along c, 42.7 along b and 62.4 along a, with a harmonic mean of 46.4.", "The mean plasma frequency is 0.97 eV for the majority spin and 1.14 eV for the minority spin, which add in squares. In these sums the two spins have 0.32 and 0.38 states per eV and atom, with root-mean-square velocities of 1.87 and 2.01 × 10⁵ m/s. With one relaxation time, the current's spin polarisation is 16%, in favour of the minority spin.", "The remaining notes are on the crystal's structure and ground state.", "The magnetic order is undecided, since a rougher run with opposed spins, which are slight within the atomic spheres, ended near or below parallel spins and wasn't followed up. DFT often gives a metal weak moments that the real one lacks, so this one's may not be real."]}, "run_times": {"this_property": ["r²SCAN single point with band energies, 7 runs (18 atoms, 192 k-points, spin-polarised): from 69 s (bands at 38 k-points) to 6.5 min (bands at 320 k-points) on 16 vCPUs, summing to 20 min.", "BoltzTraP2, band interpolation and Boltzmann transport, 4 runs (18 atoms): from 5 s (22 bands, 38 irreducible k-points) to 7 s (23 bands, 439 irreducible k-points) on 4 vCPUs (AMD EPYC), summing to 22 s.", "Together these used 5.3 vCPU-hours."]}}